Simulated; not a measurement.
{"formula": "GeN2", "space_group": "Pa-3", "property": "self-trapping of a carrier as a small polaron", "of": {"carrier": "hole"}, "method": {"name": "r²SCAN supercell at one k-point, searched from several distortions in PBEsol, with the carrier's self-interaction avoided by taking its energy from an orbital of the distorted, neutral cell and its forces from a run with a twentieth of it", "program": "VASP 6.6.1, with our DFT code for the permittivities", "known_error": "In 34 cases in oxides and halides, of which only three were free holes, it agreed with measurement on whether a carrier traps itself."}, "notes": ["A starting distortion around a single atom was calculated for N and Ge.", "The remaining notes are on the crystal's structure and ground state.", "The gap in r²SCAN is typically 20 to 30% too narrow, by our tests."], "values": {"trapping_energy_eV": 0.0}, "structure": {"cell": {"a": 4.678}, "sites": [["Ge", "4a", 0, 0, 0], ["N", "8c", 0.4103, 0.4103, 0.4103]], "relaxed_in": "r²SCAN", "starting_structure": "a calculated one from the Open Quantum Materials Database"}, "ground_state": {"method": "r²SCAN", "program": "our DFT code", "energy_above_hull_meV_per_atom": 325, "magnetic_order": "none"}, "notes_on_the_results": {"notes": ["The supercell has 108 atoms, and its images lie 10.5 Å apart. In that cell, at one mean-value k-point, away from Γ, VASP relaxed four starting distortions with PBEsol, in which none bound the hole, and then the likeliest of them with r²SCAN. In r²SCAN, at that k-point, the undistorted cell's highest filled orbital is 82% on N and 18% on Ge, counting only what lies within spheres about the atoms.", "No self-trapped hole was found. From the likeliest starting structure it spread too far to count as localised in both functionals, even when the forces that it exerts on the atoms were artificially increased. So the trapping energy is given as 0. A large polaron, wider than the cell, isn't ruled out."]}, "run_times": {"this_property": ["Our DFT code, r²SCAN single point (12 atoms, 5×5×5 k-mesh): 8 s on 4 vCPUs (Intel Xeon).", "Our DFT code, r²SCAN DFPT Γ-point phonons, permittivity and Born charges with their ground state (12 atoms, 5×5×5 k-mesh, further k-points of its own for the field's response): 16 s on 16 vCPUs (AMD EPYC).", "pydefect, finite-size charge corrections: 3 s on 4 vCPUs (AMD EPYC)."]}}